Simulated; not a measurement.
{"title": "Selective deposition: Ru(tmm)(CO)₃ [tricarbonyl(trimethylenemethane)ruthenium] on a layer of the inhibitor aniline on W(110), with half a layer of O in threefold hollows (2×1)", "layer": {"each_molecule_binds_by": "aniline → C₆H₆N* + ½ H₂", "molecules_in_the_full_cell": 6, "molecules_per_nm2": 3.5, "note": "The layer is taken as given here, whether or not it would form and last at a process's temperature."}, "notation": "A star marks what is bound to the surface, and an inhibitor's group is written as its formula in square brackets.", "series": [{"series": "Selective deposition: Ru(tmm)(CO)₃ [tricarbonyl(trimethylenemethane)ruthenium] on a layer of aniline on each surface", "what_changes": "the surface"}, {"series": "Selective deposition: each precursor on a layer of aniline on W(110), with half a layer of O in threefold hollows (2×1)", "what_changes": "the precursor"}, {"series": "Selective deposition: Ru(tmm)(CO)₃ [tricarbonyl(trimethylenemethane)ruthenium] on a layer of each inhibitor on W(110), with half a layer of O in threefold hollows (2×1)", "what_changes": "the inhibitor"}], "method": {"slab": "The slab was cut from the bulk crystal, with 4 atomic layers. The lowest 2 are held at the bulk's places. Its pattern was then repeated in a wider cell. Learned potentials proposed the layer's packing. For this record DFT relaxed all but the 48 held atoms of the slab's 186 (W₉₆C₃₆H₃₆N₆O₁₂), in a periodic cell of 13.78 by 12.94 Å at 108° (1.70 nm²) that is 30 Å high. Those atoms and that height are the full layer's.", "dft": "Plane-wave PAW DFT, with a cutoff of 540 eV (around which the plane waves fade out), a 2×2 mesh of k-points shifted from Γ by 0.5 and 0.5 of a step, Gaussian smearing of 0.2 eV and a dipole correction. Each gas is one molecule in a box, at the same cutoff. Structures were converged on r²SCAN+rVV10's own forces, to 0.05 eV/Å, or at worst 0.1, unless a doubt says otherwise, by our optimiser, in which a learned potential only chooses the next point. Each energy is then a single point with a search for lower electronic states, magnetic ones included. The values in optB88-vdW and rev-vdW-DF2 are such single points on r²SCAN+rVV10's structures, and not those methods' own minima or saddles.", "search": "The structures were proposed by the potential PET-MAD (PET-MAD-S 1.6, learned from r²SCAN without spin), with D3(BJ) added. For binding, the whole precursor was dropped on the layer from up to 28 starts, and the lowest were briefly annealed with the layer. A reaction's own start counts as bound too, unless the potential's way in to it has a hump that would hinder it. A lower start behind such a hump is noted, or listed as a reaction if it binds by over 1.8 eV. Each search's energies count from the lowest, in DFT, of a few forms of the layer alone, among them any lower one that it had itself made. These reactions were searched, unless a note says otherwise: the sort that is fastest on the clean face and up to two others, at the roomiest places that the layer leaves, and the likeliest of a few sorts of attack on the inhibitor. For each, the precursor was lowered into the layer from up to 28 starts, held with its bonds half made, and annealed. The lowest structures were climbed to saddles, or scanned along those bonds. Where the top was low, the precursor was also drawn back out by stages, to look for a higher point on its way in. DFT then converged the best path's top and its products, but didn't follow the path between them. A saddle has a negative curvature in DFT along the reacting bonds, and may have soft unstable motions besides. Where none was reached, the top is a structure that springs held, without the springs' energy, which can lie above or below the true saddle. Where the way in has a top too, the values are for the one whose free energy at 500 K is estimated to be higher, and each rate takes whichever is higher by its own method and temperature. A second learned potential also annealed some of the best structures, and its structure is used where DFT found that clearly lower. A lower pose or path, or another reaction altogether, may exist.", "states": "All of these are r²SCAN+rVV10's, unless a key names another method. An atom's number is its place in the cell, and a bonded neighbour is any atom within about 1.3 times the sum of the covalent radii, which at a saddle can be a mere contact. Energies count from the surface before the step, with any arriving gas far away. The dipole is the whole cell's, and is positive where its positive end is on top. The room above a site is the mean distance to the inhibitors' nearest heavy atom from points 1.5, 3 and 4.5 Å above it, each counted up to 6 Å.", "rates": "Rates are by transition-state theory, from each named method's energies on r²SCAN+rVV10's structures, with a value for each temperature. The spread is the range of the methods' logarithms. rev-vdW-DF2 and optB88-vdW are close kin, so their agreement shows little. Gases are ideal, with their translation, rigid rotation, symmetry number and spin. Estimated vibrations come from a rule of ours, which turns a gas's rigid motions into soft vibrations and is fitted to calculated ones, so their prefactors are only typical ones. On 919 calculated states, most of them outside that fit, it misses the free energy's thermal part by 12% on average (about 13-fold in a rate at 280 °C), and by far more with bulky ligands, so it's shifted to match a like calculated state where there is one. For a bulky precursor that is bonded or reacting on an insulator's layer, that shift instead comes from fits of ours to how tightly its structure is held, made on about 4,000 calculated states. With each face left out in turn, they miss those states' thermal part by 5% on average (about threefold in a rate at 250 °C). They're less sure in the most crowded states, and at a top that is no saddle. On a conductor's layer the same fits are used, and are less sure, since they were made on insulators. They're corrected there by half of their mean miss on the clean face, for that precursor or else for others. Every site is taken to cover 0.2 nm², to match the calculated one, to ignore its neighbours and to trap each molecule that strikes it while it's empty. Desorption follows from that by detailed balance. “At once” marks a constant over kT/h, about 10¹³ s⁻¹, where this theory fails and no spread is given. A reaction's rate is how fast an unreacted site is converted for good, if that were its only reaction. A product can fall back until its by-product leaves, or until a further step uses it up, which is assumed to take a second. Only the time that a site spends unreacted is counted, so a rate can exceed that step's. The rate includes the wait for a molecule, so it can't exceed the collisions, and methods that all reach that limit may still differ on the barrier. Tunnelling, other conformers and a weakly bound molecule's free gliding are left out, so the spread isn't the whole error. These are single steps on an ideal face, and not rates of growth."}, "known_errors": ["This method's transition states missed our check against measurements: r²SCAN+rVV10 put 18 of 19, mostly of small molecules on silicon and metals, lower against the gas than experiments do, and was off by 0.38 eV on average (76% of their mean size, or 3.7 decades in a rate at 250 °C), and rev-vdW-DF2 by 0.30 eV (59%). A second check judged r²SCAN+rVV10's mean errors by pass marks that we fixed beforehand. Its measurements are mostly of small molecules, and its desorptions mostly of weakly bound ones, near 200 K. The 55 free-energy barriers to desorption from metals were 22% off, mostly too high, which passes, but is no better than guessing one value for all (rev-vdW-DF2 was 30% off, mostly too low, and misses). Without Au and Ag r²SCAN+rVV10's error is 32%, which would miss. The 31 on bare oxides and graphite were 18% off, which passes (rev-vdW-DF2 was 29% off, and misses). The 20 prefactors of desorption were 1.5 decades off, mostly too high, which only just passes, but is no better than guessing one value for all. The 16 free-energy barriers to a first reaction on metals were 26% off, mostly too low, which misses (rev-vdW-DF2 was 26% off, mostly too low, and misses). The 14 free-energy barriers to a layer's decomposition on metals were 51% off, mostly too high, which misses, and is no better than guessing one value for all (rev-vdW-DF2 was 50% off, and misses). The worst was four times too high, in a perfect layer that left its fragments no free site, and 3 more layers gave no value. The 10 chances that a precursor reacts at a collision were 4.2 decades off, too high in 8, which misses, and is no better than guessing one value for all (rev-vdW-DF2 was 4.0 decades off, too high in 8, and misses). About half of those references are our estimates from the dose that saturates a face, whereas the calculation is for its best site. The 12 chances that H₂ or CH₄ reacts at a collision with a metal were 1.6 decades off, too high in 12, which passes (rev-vdW-DF2 was 1.0 decades off, too high in 10, and passes). The 43 full layers' densities were 27% off, which misses. On metals the outcome was right for 42 of 43 molecules that react on heating, and 18 of 27 that leave whole, which misses. Another 5 of its slowest cases hadn't ended. No rate was checked for a precursor of Mo, Ru or Hf, on a native oxide, or for any precursor on a layer.", "The layer is one packing in a small periodic cell, on an ideal slab, and a missing molecule repeats in every cell. A real layer has a range of gaps, and boundaries and dirt, and can spread aside to make room. A co-reactant can also change it, as by hydrolysing a silane's remaining ligands. So these numbers don't say whether a real film grows. No barrier in a layer has been checked against a measurement.", "Forty cases on layers were searched again, from another seed and with twice the effort. In r²SCAN+rVV10, 76 bound states moved by 0.06 eV on average (5% of the binding), and three were lower by 0.2 to 0.9 eV. 126 reactions' tops moved by 0.15 eV (13% of their mean distance from the gas's level): 12 were lower by 0.2 to 1.3 eV, and 14 higher by 0.2 to 1.0. So the fastest rate at 250 °C moved over a hundredfold on 17 of 75 faces. Both searches share their potentials and their rules for sites, and can miss the same path.", "Outside the rates, energies are electronic ones, extrapolated to no smearing, with no zero-point, thermal or entropy terms and no spin–orbit coupling. They hold for this slab and coverage, and the slab's size wasn't varied for this case.", "These are calculated steps on ideal slabs, and no forecast of whether or where a film grows, even where the methods agree. A rule that we built on such steps called 22 of 50 published cases of selective deposition rightly (44%), where always saying “no selectivity” gets 25."], "on_the_full_layer": {"the_layer_alone": {"room_above_the_roomiest_site_Å": 2.3, "work_function_eV": 3.99, "dipole_e_Å": 1.04}, "binding": {"value": {"quantity": "adsorption energy of the whole precursor, which is negative where it binds", "eV": {"r²SCAN+rVV10": -0.47, "optB88-vdW": -0.55, "rev-vdW-DF2": -0.37}, "agreement": "The slab's 3 methods with dispersion agree on the sign, and span 0.18 eV, or 38% of r²SCAN+rVV10's value."}, "held_by": "no bond or hydrogen bond, going by distances", "shortest_distances_Å": {"its C to an inhibitor's H": 2.64}, "height_of_its_Ru_above_the_undisturbed_layer's_highest_heavy_atom_Å": 3.5, "bader_charge_of_the_bound_molecule_e": -0.01}, "reactions": [{"sort": "scission of its Ru–CO bond", "equation": "Ru(tmm)(CO)₃ → Ru(tmm)(CO)₂* + CO*"}], "not_searched": ["No attack on the inhibitor was searched, since none of the usual sorts suits it and this precursor.", "The clean face's reaction Ru(tmm)(CO)₃ → Ru(CO)₃* + tmm* wasn't searched here.", "The clean face's reaction Ru(tmm)(CO)₃ → C₇H₅O₃Ru* + H*, by C–H scission, on the face's metal atoms wasn't searched here."], "rates": {"celsius": [150, 250, 350], "gas_pressure_Pa": 10, "log10_collisions_with_a_site_per_second": [4.2, 4.2, 4.1], "the_whole_molecule": {"vibrations": "estimated", "entropy_of_adsorption_J_per_mol_K_at_250_C_and_1_bar": -184, "desorption": {"log10_rate_constant_per_second": {"r²SCAN+rVV10": ["at once", "at once", "at once"], "rev-vdW-DF2": ["at once", "at once", "at once"], "optB88-vdW": [12.4, "at once", "at once"]}}, "log10_share_of_sites_taken_if_it_did_not_react": {"r²SCAN+rVV10": [-9.1, -10.0, -10.6], "rev-vdW-DF2": [-10.2, -10.9, -11.3], "optB88-vdW": [-8.1, -9.2, -9.9], "spread": [2.1, 1.7, 1.4]}}, "reactions": [{"equation": "Ru(tmm)(CO)₃ → Ru(tmm)(CO)₂* + CO*"}]}}, "on_the_layer_with_one_molecule_missing": {"the_layer_alone": {"room_above_the_roomiest_site_Å": 3.4, "work_function_eV": 4.06, "dipole_e_Å": 0.98}, "binding": {"value": {"quantity": "adsorption energy of the whole precursor, which is negative where it binds", "eV": {"r²SCAN+rVV10": -0.98, "optB88-vdW": -1.13, "rev-vdW-DF2": -0.82}, "agreement": "The slab's 3 methods with dispersion agree on the sign, and span 0.31 eV, or 32% of r²SCAN+rVV10's value."}, "held_by": "no bond or hydrogen bond, going by distances", "shortest_distances_Å": {"its H to the face's O": 2.4}, "height_of_its_Ru_above_the_undisturbed_layer's_highest_heavy_atom_Å": 0.3, "bader_charge_of_the_bound_molecule_e": -0.02}, "reactions": [{"sort": "scission of its Ru–CO bond", "equation": "Ru(tmm)(CO)₃ → Ru(tmm)(CO)₂* + CO*", "outcome": "Its products didn't keep their bonds as DFT relaxed them."}], "not_searched": ["No attack on the inhibitor was searched, since none of the usual sorts suits it and this precursor.", "The clean face's reaction Ru(tmm)(CO)₃ → Ru(CO)₃* + tmm* wasn't searched here.", "The clean face's reaction Ru(tmm)(CO)₃ → C₇H₅O₃Ru* + H*, by C–H scission, on the face's metal atoms wasn't searched here."], "rates": {"celsius": [150, 250, 350], "gas_pressure_Pa": 10, "log10_collisions_with_a_site_per_second": [4.2, 4.2, 4.1], "the_whole_molecule": {"vibrations": "estimated", "entropy_of_adsorption_J_per_mol_K_at_250_C_and_1_bar": -184, "desorption": {"log10_prefactor_per_second_at_250_C": 17.6, "arrhenius_activation_energy_eV_at_250_C": {"r²SCAN+rVV10": 0.87, "rev-vdW-DF2": 0.71, "optB88-vdW": 1.02}, "log10_rate_constant_per_second": {"r²SCAN+rVV10": [7.2, 9.2, 10.5], "rev-vdW-DF2": [9.1, 10.7, 11.8], "optB88-vdW": [5.4, 7.8, 9.3], "spread": [3.7, 2.9, 2.5]}}, "log10_share_of_sites_taken_if_it_did_not_react": {"r²SCAN+rVV10": [-3.0, -5.0, -6.4], "rev-vdW-DF2": [-4.8, -6.5, -7.7], "optB88-vdW": [-1.2, -3.6, -5.2], "spread": [3.6, 2.9, 2.5]}}}, "notes_on_the_results": {"doubts": ["No reaction with lasting products was found, which doesn't show that there is none."]}}, "run_times": ["annealing of the layer with the learned potential PET-MAD and D3(BJ), 2 runs (173 to 186 atoms): 436 to 450 s each on 16 vCPUs (AMD EPYC).", "search for the precursor's poses on the layer with the learned potential PET-MAD and D3(BJ), 2 runs (190 to 203 atoms): 1,008 to 1,029 s each on 16 vCPUs (AMD EPYC).", "search for the precursor's reaction in the layer with the learned potential PET-MAD and D3(BJ), 2 runs (190 to 203 atoms): 3,377 to 3,794 s each on 16 vCPUs (AMD EPYC).", "r²SCAN+rVV10 relaxation of a molecule in the DFT code, with the learned potential PET-MAD choosing the steps (17 atoms): 42 s on 8 vCPUs (AMD EPYC).", "r²SCAN+rVV10 single point of a molecule in the DFT code, with a search for lower electronic states (17 atoms): 45 s on 8 vCPUs (AMD EPYC).", "r²SCAN+rVV10 relaxation, with the learned potential PET-MAD choosing the steps, 7 runs (173 to 203 atoms): 324 to 1,770 s each on 16 vCPUs (Intel Xeon).", "anneals by molecular dynamics, and relaxations with a learned potential, and not DFT, 2 runs (190 to 203 atoms): 70 to 113 s each on one shared H100.", "r²SCAN+rVV10 single point, with a search for lower electronic states, 5 runs (173 to 203 atoms): 3,066 to 6,259 s each on 16 vCPUs (Intel Xeon).", "r²SCAN+rVV10 held relaxation, with the learned potential PET-MAD choosing the steps (203 atoms): 412 s on 16 vCPUs (Intel Xeon).", "rev-vdW-DF2 single point, with a search for lower electronic states, 4 runs (173 to 203 atoms): 706 to 1,210 s each on 16 vCPUs (AMD EPYC, Intel Xeon).", "optB88-vdW single point, with a search for lower electronic states, 4 runs (173 to 203 atoms): 1,468 to 3,555 s each on 16 vCPUs (Intel Xeon).", "rev-vdW-DF2 single point of a molecule in the DFT code, with a search for lower electronic states (17 atoms): 36 s on 8 vCPUs (AMD EPYC).", "optB88-vdW single point of a molecule in the DFT code, with a search for lower electronic states (17 atoms): 38 s on 8 vCPUs (AMD EPYC).", "a run of the DFT code that needed more memory, 2 runs (203 atoms): 712 to 769 s each on 16 vCPUs (AMD EPYC).", "rev-vdW-DF2 single point, with a search for lower electronic states (203 atoms): 322 s on 32 vCPUs (AMD EPYC).", "optB88-vdW single point, with a search for lower electronic states (203 atoms): 308 s on 32 vCPUs (AMD EPYC)."]}